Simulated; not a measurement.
{"formula": "KCaMnBr5", "space_group": "C2/c", "property": "orbital make-up of the electronic states", "method": {"name": "r²SCAN+U+rVV10 (U = 1.7 eV on Mn), with Löwdin's projections of the states", "program": "our DFT code", "known_error": "In our tests on eleven compounds of Cr to Ni, VASP's U, which acts on other orbitals than our DFT code's, gave the d states 1 to 9 points more of the valence edge, in one made the lowest empty state another band's, and moved the d states' centre up by up to 0.4 eV and the anion's p down by up to 0.6 in the five where those were compared, while another choice of orbitals often changes a share by 10 to 60% of itself."}, "notes": ["Our DFT code projects the states on free atoms' orbitals, made orthogonal by Löwdin's method, and our own script averages over energy, so counts and shares are approximate.", "A shell's centre is the mean energy of the middle 80% of its filled states, over all its element's atoms, and its marks are the means around their 10% and 90% points. Its count includes its share of the bonds, so a formally empty shell has one too.", "Energies are from the valence-band top, and states are counted down to −12 eV, or −17 for K 3p and Br 4p. A shell may have gaps between its marks, so its centre is a mean and needn't be a level. Weight in a distant band can pull a mark far out, and the centre too.", "The U lowers the filled states of the shell that it acts on and raises the empty ones, so these figures depend on its size.", "The shares of the highest filled and the lowest empty state are means over any states that are degenerate with them. Those within 0.3 eV can differ, since a flatter band nearby can outweigh that state.", "The rest of the states lies in shells that aren't named, such as most elements' outer s, or in no orbital, as between the atoms. At the lowest empty state it is so large that the named shells are a poor description. Most metals' empty p shells aren't projected on, so their neighbours' counts and shares take in part of that weight.", "The empty d shell of Ca is projected on for the shares, and not for the counts.", "The d shell of Ca is wide enough to take in part of the neighbours' states, so its weight in the filled states can be too high.", "These states are calculated without spin–orbit coupling, which would split Br 4p.", "The remaining notes are on the crystal's structure and ground state.", "In our tests on five chlorides and bromides, the gap in r²SCAN with a U was up to 1.5 eV too narrow.", "r²SCAN+U+rVV10 can choose the wrong magnetic order, or give one to a crystal that really has none."], "caution": "The crystal's structure or ground state is in some doubt; see the notes after the results.", "values": {"filled_shells": {"K 3p": {"electrons_per_atom": 6.0, "centre_eV": -12.04, "lower_mark_eV": -12.1, "upper_mark_eV": -12.0}, "Mn 3d": {"electrons_per_atom": 5.2, "centre_eV": -2.78, "lower_mark_eV": -3.5, "upper_mark_eV": -0.6}, "Br 4p": {"electrons_per_atom": 5.7, "centre_eV": -1.33, "lower_mark_eV": -2.7, "upper_mark_eV": -0.4}}, "shares_within_0.3_eV_of_the_valence_band_top_percent": {"Br 4p": 83, "Mn 3d": 14, "Ca 3d": 1, "the rest": 1}, "shares_within_0.3_eV_of_the_conduction_band_bottom_percent": {"Mn 3d": 83, "Br 4p": 4, "Ca 3d": 3, "the rest": 9}, "shares_of_the_highest_filled_state_percent": {"Br 4p": 85, "Mn 3d": 14, "the rest": 1}, "shares_of_the_lowest_empty_state_percent": {"Mn 3d": 7, "Br 4p": 4, "Ca 3d": 2, "the rest": 87}}, "structure": {"cell": {"a": 9.266, "b": 12.472, "c": 10.126, "beta": 112.34}, "sites": [["K", "4e", 0, 0.3511, 0.25], ["Ca", "4a", 0, 0, 0], ["Mn", "4e", 0, 0.6824, 0.25], ["Br", "4e", 0, 0.093, 0.25], ["Br", "8f", 0.1307, 0.2066, 0.6217], ["Br", "8f", 0.1779, 0.4352, 0.9487]], "relaxed_in": "r²SCAN+U+rVV10 (U = 1.7 eV on Mn)", "starting_structure": "a calculated one from the Alexandria database"}, "ground_state": {"method": "r²SCAN+U+rVV10", "program": "our DFT code", "energy_above_hull_meV_per_atom": 56, "magnetic_order": "antiferromagnetic", "kind_of_order_is_decided_in_this_method": false}, "notes_on_the_results": {"notes": ["The highest energy at which K 3p holds most of the states is −11.95 eV, and the next band begins 8.40 eV above that.", "The remaining notes are on the crystal's structure and ground state.", "The magnetic order is undecided, since the lowest states are too close to rank with confidence.", "The gap depends on the order: in r²SCAN+U+rVV10 and on the same k-points, another state, with a net moment of 5.0 μB per formula unit, has a gap that is 0.25 eV narrower."]}, "run_times": {"this_property": ["Our DFT code, r²SCAN+U+rVV10 single point with density of states, 2 runs (32 atoms, 3×3×3 k-mesh, 210-point k-mesh for the density of states, spin-polarised): 4.3 to 4.8 min each on 16 vCPUs (Intel Xeon).", "Of these, the runs added for the analysis of the shells (methods run: r²SCAN+U+rVV10) used 78 vCPU-minutes.", "Of these, the runs added for the analysis of the band edges (methods run: r²SCAN+U+rVV10) used 69 vCPU-minutes.", "A calculation may also rest on runs that weren't added for it."]}}